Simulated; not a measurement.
{"formula": "ZnAl2Br8", "space_group": "C2/m", "property": "electric field gradients and quadrupole couplings", "method": {"name": "r²SCAN+rVV10", "program": "dft", "known_error": "In our tests on 74 crystals, 83 quadrupole couplings of various elements lay typically 10% from the measured ones, and within 25% four times in five, though small ones can be far off."}, "notes": ["The gradients are for atoms at rest. Vzz is the tensor's principal value of largest size. A coupling is the size of eQVzz/h, for the isotope's tabulated quadrupole moment Q (Stone, IAEA, INDC(NDS)-0833, 2021). A site's number counts its element's sites in the structure's order.", "The remaining notes are on the crystal's structure and ground state.", "The gap of a halide in r²SCAN+rVV10 is typically 25 to 35% too narrow, by our tests."], "caution": "The crystal's structure or ground state is in some doubt; see the notes after the results.", "values": {"sites": {"Zn": {"Vzz_1e21_V_per_m2": 3.17, "asymmetry": 0.03, "isotope": "67Zn", "quadrupole_coupling_size_MHz": 9.35, "highest_NQR_line_MHz": 2.81}, "Al": {"Vzz_1e21_V_per_m2": -1.41, "asymmetry": 0.78, "isotope": "27Al", "quadrupole_coupling_size_MHz": 4.98, "highest_NQR_line_MHz": 1.37}, "Br1": {"Vzz_1e21_V_per_m2": 29.3, "asymmetry": 0.5, "Vzz_axis": "towards a neighbouring Al", "isotope": "79Br", "quadrupole_coupling_size_MHz": 219, "highest_NQR_line_MHz": 114}, "Br2": {"Vzz_1e21_V_per_m2": 31.2, "asymmetry": 0.04, "Vzz_axis": "towards a neighbouring Al", "isotope": "79Br", "quadrupole_coupling_size_MHz": 233, "highest_NQR_line_MHz": 117}, "Br3": {"Vzz_1e21_V_per_m2": -26.0, "asymmetry": 0.58, "Vzz_axis": "at 90° to its shortest bond (to Al)", "isotope": "79Br", "quadrupole_coupling_size_MHz": 194, "highest_NQR_line_MHz": 102}}}, "structure": {"cell": {"a": 13.243, "b": 8.01, "c": 6.235, "beta": 91.68}, "sites": [["Zn", "2a", 0, 0, 0], ["Al", "4i", 0.1758, 0, 0.6233], ["Br", "4i", 0.1716, 0, 0.2517], ["Br", "4i", 0.34, 0, 0.732], ["Br", "8j", 0.0839, 0.2232, 0.764]], "relaxed_in": "r²SCAN+rVV10", "starting_structure": "a calculated one from the Alexandria database"}, "ground_state": {"method": "r²SCAN+rVV10", "program": "dft", "energy_above_hull_meV_per_atom": 21, "magnetic_order": "none"}, "notes_on_the_results": {"notes": ["By Löwdin's projections, Br1's p orbital along the axis of Vzz holds 1.64 electrons, and the two across it 1.89 each on average; Br2's p orbital along the axis of Vzz holds 1.62 electrons, and the two across it 1.90 each on average; Br3's p orbital along the axis of Vzz holds 1.92 electrons, and the two across it 1.73 each on average. These counts move charge from anions to cations, so they compare only between sites with like neighbours, and to about 0.03 electron. In our tests such counts followed large changes of a gradient, but not always those of about 10%.", "The remaining notes are on the crystal's structure and ground state.", "The crystal's relaxation moved far from the starting structure."]}, "run_times": {"this_property": ["r²SCAN+rVV10 single point with electric field gradients (11 atoms, 120 k-points): 8 s on 16 vCPUs (Intel Xeon).", "r²SCAN+rVV10 single point (11 atoms, 120 k-points): 11 s on 16 vCPUs (Intel Xeon).", "Together these used 5.1 vCPU-minutes."]}}